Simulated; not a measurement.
{"formula": "Sn4As3", "space_group": "R-3m", "property": "relaxed structure and ground state", "method": {"name": "PBE0", "program": "dft", "in_general": "The crystal is relaxed with density functional theory in a plane-wave PAW code, using PBE0, a hybrid functional with a quarter of exact exchange, with spin. DFT starts from a learned potential's guess (PET-MAD or PET-OMat) where that lies near the starting structure, and from the starting structure too where the guess goes far. A few collinear magnetic orders are tried wherever a moment survives, and the relaxation keeps the starting symmetry unless such an order lowers it. All this is at 0 K, for perfectly ordered crystals, without zero-point energy, spin–orbit coupling, a Hubbard U or long-range dispersion forces. Here r²SCAN relaxes each crystal first and searches its magnetic orders. PBE0 then relaxes it again on a coarser k-mesh, and its energy is corrected to the usual mesh by the change that r²SCAN shows between the two. In HSE06, where we tested it, that leaves an error of about 2 meV per atom in an insulator, and up to 20 in a metal. Where both functionals give a crystal no moments and a gap of over 0.15 eV, and r²SCAN shows that the coarser mesh displaces its structure, that is corrected in the same way."}, "notes": ["PBE0 began from r²SCAN's result, and ran on a coarser k-mesh. Its energy is corrected to the usual mesh by the change that r²SCAN shows between the two, which in a metal leaves it uncertain by 5 to 20 meV per atom."], "values": {"volume_Å3_per_atom": 25.64, "density_g_per_cm3": 6.47, "formation_energy_eV_per_atom": -0.013, "band_gap_eV": 0.0, "magnetic_order": "none"}, "structure": {"cell": {"a": 4.091, "c": 37.147}, "sites": [["Sn", "6c", 0, 0, 0.1342], ["Sn", "6c", 0, 0, 0.29], ["As", "3a", 0, 0, 0], ["As", "6c", 0, 0, 0.4307]], "relaxed_in": "PBE0", "starting_structure": "a calculated one from the Materials Project", "before_relaxation": {"space_group": "R-3m", "cell": {"a": 4.113, "c": 36.492}, "sites": [["Sn", "6c", 0, 0, 0.1352], ["Sn", "6c", 0, 0, 0.2891], ["As", "3a", 0, 0, 0], ["As", "6c", 0, 0, 0.43]]}}, "measured": ["Measured at an unlisted temperature: a = 4.083 Å and c = 36.002 Å (Philosophical Magazine, Serie 7 20, 913, 1935; COD 1010003). Cells that old were often given in kX units, and so may be 0.2% too short. The relaxed volume is 3.6% larger. Only the cell is compared, since that entry's coordinates are uncertain."], "notes_on_the_results": {"notes": ["Relaxed Sn₄As₃: space group R-3m, 7 atoms in the primitive cell, 25.64 Å³ per atom, 6.47 g/cm³", "Neighbours: Sn1 has 3 As at 2.73 Å and 3 Sn at 3.37 Å. Sn2 has 6 As (3 at 2.86 and 3 at 3.10 Å) [SnAs₆ octahedron, angles 83 to 93°]. As1 has 6 Sn at 2.86 Å. As2 has 6 Sn (3 at 2.73 and 3 at 3.10 Å).", "The strongest bonds, judged by their lengths, form layers, and the shortest contact between those is Sn–Sn at 3.37 Å.", "Formation energy: −0.013 eV per atom, from grey Sn (space group Fd-3m) and grey As (space group R-3m).", "Magnetism: no moments.", "r²SCAN had relaxed the crystal to 25.40 Å³ per atom.", "Band gap (PBE0): none, so it is a metal."]}, "run_times": {"this_calculation": ["The learned potential PET-MAD, first guess at the structure, which DFT may not use (7 atoms): 8 s on 4 vCPUs (AMD EPYC).", "r²SCAN single point, 5 runs (7 atoms): from 4 s (196 k-points, light settings) to 15 s (675 k-points) on 4 vCPUs, summing to 38 s.", "r²SCAN relaxation, 2 runs (7 atoms, 5 steps): 23 s (675 k-points) and 50 s (256 k-points) on 4 vCPUs.", "PBE0 relaxation (7 atoms, 100 k-points, 6 steps): 36 min on 16 vCPUs (Intel Xeon).", "Together these used 9.8 vCPU-hours."]}}